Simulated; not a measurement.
{"series": "Crystals of Sc and Si", "what_changes": "the composition, and with it the structure", "about": "These values are gathered from the members' own records, and the series may have further members that aren't given here. A pair of members is compared in the methods that have both. The methods disagree on it if two put it in opposite orders, each by more than any stated margin, and it's otherwise too close to tell if one is within that margin. Signs are counted likewise. A percentage is null where the mean size is within the margin. Agreement between methods doesn't show that they're right.", "quantities": [{"quantity": "the static energy of formation from the elements, in eV an atom", "methods_and_checks": ["Plane-wave PAW DFT, with no Hubbard U or spin–orbit coupling. rev-vdW-DF2 made the structures, and the other functionals are single points on those. Each energy had a search for lower electronic states, and is extrapolated to no smearing. optB88-vdW is close kin to rev-vdW-DF2, so their agreement shows little, and RPBE has no dispersion, which leaves layered and molecular crystals strained or unbound. Against 26 measured enthalpies of formation of silicides and aluminides, the mean absolute error was 0.032 eV an atom (5.9% of the mean size) in rev-vdW-DF2, 0.046 (8.6%) in r²SCAN+rVV10, 0.049 (9.1%) in optB88-vdW and 0.026 (4.8%) in RPBE. In rev-vdW-DF2, 226 differences between them of over 0.1 eV an atom (0.29 on average) were 15% off, and 100% had the right sign. So rev-vdW-DF2 met our pass mark (0.07 eV an atom and 15%, with differences under 50% off and 85% right in sign). Other solids weren't checked."], "members": [{"member": "Sc5Si3 in P6_3/mcm (193)", "rev-vdW-DF2": -0.788, "r²SCAN+rVV10": -0.836, "optB88-vdW": -0.771, "RPBE": -0.751}, {"member": "ScSi in Cmcm (63)", "rev-vdW-DF2": -0.851, "r²SCAN+rVV10": -0.899, "optB88-vdW": -0.817, "RPBE": -0.808}], "agreement": {"margin": 0.01, "all methods": {"on_each_member's_sign": {"agree": 2, "disagree": 0}, "on_each_pair's_order": {"agree": 1, "disagree": 0}}, "r²SCAN+rVV10 against rev-vdW-DF2": {"on_each_member's_sign": {"agree": 2, "disagree": 0}, "on_each_pair's_order": {"agree": 1, "disagree": 0}, "mean_difference": -0.048, "mean_absolute_difference_as_percent_of_the_mean_size": 5.9, "mean_absolute_difference_in_changes_between_members_as_percent_of_their_mean_size": 0.0}, "optB88-vdW against rev-vdW-DF2": {"on_each_member's_sign": {"agree": 2, "disagree": 0}, "on_each_pair's_order": {"agree": 1, "disagree": 0}, "mean_difference": 0.0255, "mean_absolute_difference_as_percent_of_the_mean_size": 3.1, "mean_absolute_difference_in_changes_between_members_as_percent_of_their_mean_size": 27.0}, "RPBE against rev-vdW-DF2": {"on_each_member's_sign": {"agree": 2, "disagree": 0}, "on_each_pair's_order": {"agree": 1, "disagree": 0}, "mean_difference": 0.04, "mean_absolute_difference_as_percent_of_the_mean_size": 4.9, "mean_absolute_difference_in_changes_between_members_as_percent_of_their_mean_size": 9.5}}}]}